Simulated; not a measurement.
{"formula": "LaBi2O4I", "space_group": "P4/mmm", "property": "electronic permittivity and Born charges", "method": {"name": "HSE06 perturbation theory, with the ions held, on the structure from r²SCAN", "program": "dft", "known_error": "In our tests of HSE06 on 19 crystals without moments, the electronic permittivity was typically 2% from the measured one, and at worst 35% too low."}, "notes": ["The indices and the reflectance, at normal incidence, hold well below the gap and above the vibrations, and the polarisability is by Clausius and Mossotti's relation. A single permittivity is a mean over directions, and the single index and the reflectance follow from the mean electronic permittivity. The principal indices are listed lowest first, and the birefringence is their spread.", "Tensors have x along a and y in the plane of a and b, and a Born tensor is that of the atom at its site's listed position, with a row for each direction of the field.", "The structure's stability wasn't tested in HSE06.", "The values leave out spin–orbit coupling.", "The remaining notes are on the crystal's structure and ground state.", "The gap in r²SCAN is typically 20 to 30% too narrow, by our tests.", "With spin–orbit coupling a gap in r²SCAN is usually too narrow, so it needn't be nearer the real one than the gap without."], "structure": {"cell": {"a": 4.008, "c": 9.791}, "sites": [["La", "1a", 0, 0, 0], ["Bi", "2h", 0.5, 0.5, 0.2607], ["O", "4i", 0, 0.5, 0.1539], ["I", "1b", 0, 0, 0.5]], "relaxed_in": "r²SCAN", "starting_structure": "a measured one from the Crystallography Open Database"}, "values": {"electronic_permittivity": 5.74, "refractive_index": 2.4, "principal_refractive_indices": [2.241, 2.47, 2.47], "birefringence": 0.229, "reflectance_below_the_gap": 0.169, "electronic_polarisability_Å3_per_formula_unit": 23.0, "electronic_permittivity_tensor": [[6.1, 0, 0], [0, 6.1, 0], [0, 0, 5.02]], "born_charges_e": [{"site": "La", "mean": 4.45, "tensor": [[3.77, 0, 0], [0, 3.77, 0], [0, 0, 5.82]]}, {"site": "Bi", "mean": 4.62, "tensor": [[5.47, 0, 0], [0, 5.47, 0], [0, 0, 2.91]]}, {"site": "O", "mean": -2.97, "tensor": [[-4.14, 0, 0], [0, -2.28, 0], [0, 0, -2.48]]}, {"site": "I", "mean": -1.81, "tensor": [[-1.86, 0, 0], [0, -1.86, 0], [0, 0, -1.72]]}]}, "ground_state": {"method": "r²SCAN", "program": "dft", "energy_above_hull_meV_per_atom": 0, "magnetic_order": "none"}, "run_times": {"this_property": ["HSE06 single point (8 atoms, 32 k-points): 8 s on 16 vCPUs (AMD EPYC).", "HSE06 DFPT permittivity and Born charges with their ground state (8 atoms, 32 k-points, 400-point k-mesh for the field's response in a reduced basis, 864-point k-mesh for the sum of the electric susceptibility, 18-point k-mesh for the exact exchange in that response): 7.4 min on 32 vCPUs (AMD EPYC).", "Together these used 4.0 vCPU-hours."]}}